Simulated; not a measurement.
{"formula": "Ag5Au2In", "space_group": "Pbam", "property": "Bader charges", "method": {"name": "r²SCAN, with Bader's analysis of the density", "program": "our DFT code", "known_error": "In our tests on over 100 crystals, our DFT code's and VASP's mean charges of an element differed by 0.01 e in the median, and by about 0.3 e at most, in perchlorates, where our DFT code's match a calculation with all the electrons."}, "notes": ["A Bader charge is not an oxidation state: in a salt it's usually smaller, and in an alloy it also counts how the atoms share the space.", "Our own script averages the atoms' charges, and gives any maximum of the density on a bond between two like atoms of a non-metal or metalloid to those atoms.", "Electrons between the atoms, as in an electride, count as an atom's unless the density has a maximum there.", "The values leave out spin–orbit coupling."], "structure": {"cell": {"a": 5.866, "b": 11.736, "c": 4.145}, "sites": [["Ag", "2a", 0, 0, 0], ["Ag", "4g", 0.0159, 0.2497, 0], ["Ag", "4h", 0.234, 0.8711, 0.5], ["Au", "4h", 0.2407, 0.624, 0.5], ["In", "2c", 0, 0.5, 0]], "relaxed_in": "r²SCAN", "starting_structure": "a calculated one from the Alexandria database"}, "values": {"mean_charges_e": {"Ag": 0.06, "Au": -0.48, "In": 0.65}, "mean_basin_volumes_Å3": {"Ag": 16.9, "Au": 20.6, "In": 16.9}}, "ground_state": {"method": "r²SCAN", "program": "our DFT code", "energy_above_hull_meV_per_atom": 12, "magnetic_order": "none"}, "run_times": {"this_property": ["Our DFT code, r²SCAN single point with Bader charges (16 atoms, 288 k-points): 26 s on 16 vCPUs (Intel Xeon)."]}}